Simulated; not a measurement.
{"formula": "AcTiTaO6", "space_group": "C2", "property": "refractive index and optical absorption", "method": {"name": "r²SCAN by independent particles, moved to HSE06's gap, without excitons, local fields, phonons or spin–orbit coupling", "program": "dft", "known_error": "In our tests on 54 crystals with direct gaps over 1.2 eV, it missed the refractive index measured below the gap by 3% on average, while Abbe numbers were about a quarter too high, and absorption near the edge was often only half the measured."}, "notes": ["The onsets share the error of HSE06's gap. In our tests on 35 oxides of early transition metals to which it gave over 4 eV, HSE06's gap was always wider than the measured one, mostly an edge of absorption, by 1.0 eV on average.", "Coordinates of k are in the reciprocal axes of the conventional cell.", "The remaining notes are on the crystal's structure and ground state.", "In a wide-gap oxide of Ti, V, Nb, Ta, Mo or W, the gap in r²SCAN is typically 0 to 15% below the measured edge of absorption, by our tests."], "structure": {"cell": {"a": 11.64, "b": 8.947, "c": 5.287, "beta": 115.1}, "sites": [["Ac", "2a", 0, 0, 0], ["Ac", "2b", 0, 0.4078, 0.5], ["Ti", "4c", 0.2414, 0.621, 0.2083], ["Ta", "4c", 0.2384, 0.7861, 0.7047], ["O", "4c", 0.1414, 0.1666, 0.4003], ["O", "4c", 0.1416, 0.2417, 0.8987], ["O", "4c", 0.1437, 0.9488, 0.7642], ["O", "4c", 0.1466, 0.778, 0.2948], ["O", "4c", 0.1471, 0.6272, 0.8001], ["O", "4c", 0.1483, 0.4626, 0.2699]], "relaxed_in": "r²SCAN", "starting_structure": "a guess, made by putting other elements into another crystal's structure, and relaxing or resizing it with learned potentials"}, "values": {"refractive_index_at_long_wavelengths": 2.04, "electronic_permittivity": 4.18, "refractive_index_at_589_nm": 2.09, "refractive_index_at_589_nm_by_polarisation": {"nearly perpendicular to the bc plane": 2.04, "along b": 2.11, "at 8° from c": 2.12}, "birefringence_at_long_wavelengths": 0.078, "birefringence_at_589_nm": 0.085, "abbe_number": 34, "onset_of_direct_absorption_at_1_per_μm_eV": 5.34, "onset_above_band_gap_eV": 0.15, "onset_of_direct_absorption_at_10_per_μm_eV": 5.44, "direct_absorption_at_589_nm_per_μm": 0, "efficiency_of_an_ideal_solar_cell_0.5_μm_thick_by_direct_absorption_percent": 0.0}, "ground_state": {"method": "r²SCAN", "program": "dft", "energy_above_hull_meV_per_atom": 0, "magnetic_order": "none"}, "notes_on_the_results": {"notes": ["Every transition is moved up by 1.24 eV, which makes the least direct gap 5.24 eV, as in HSE06. The band gap in HSE06 is 5.19 eV, and without phonons nothing is absorbed between the two.", "The transition across r²SCAN's least direct gap, at the zone-boundary point k = (0.5, 0.5, −0.5), is weak: its Kane energy 2|p|²/m is 0.01 eV, as a mean over polarisations. The first transition at that point whose mean Kane energy is 1 eV or more lies 0.98 eV higher.", "The polarisations' onsets lie close together: their spread, from where one reaches 1 per μm to where all do, is 0.04 eV.", "Up to 12 eV, the mean ε₂, smoothed by 0.1 eV, has peaks of 4.7 at 5.9 eV, 5.1 at 7.5 eV and 6.5 at 8.4 eV.", "Spin–orbit coupling, which is left out, narrows the band gap by 0.08 eV, but hardly changes the least direct one."]}, "run_times": {"this_property": ["HSE06 single point with band energies (18 atoms, 30 k-points, bands at 7 k-points): 1.8 min on 16 vCPUs (Intel Xeon).", "r²SCAN single point with independent-particle optics, 2 runs (18 atoms, 80 k-points): 75 s (1 k-point for the optics, 76 empty bands) and 49 min (98 empty bands, k·p interpolation between the k-points) on 4 vCPUs (Intel Xeon).", "Together these used 3.8 vCPU-hours."]}}